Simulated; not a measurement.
{"formula": "K2PbAs2O7", "space_group": "R32", "property": "effective masses", "method": {"name": "r²SCAN without spin–orbit coupling or phonons, as the bare bands' conductivity masses, averaged over each edge's carriers at 300 K", "program": "The DFT code and BoltzTraP2 26.3.1", "known_error": "Without spin–orbit coupling, masses in compounds of Tl, Pb, Bi, Po or At can be far off, and in our tests on two lead chalcogenides were about four times the measured ones or more."}, "notes": ["A carrier's mass is the harmonic mean over directions.", "The distance to the next band is the least at one k-point, among the states within 0.1 eV of the edge.", "Spin–orbit coupling on its heavy atoms can change the masses markedly.", "Coordinates of k are in the reciprocal axes of the conventional cell.", "The remaining notes are on the crystal's structure and ground state.", "The gap in r²SCAN is typically 20 to 30% too narrow, by our tests.", "With spin–orbit coupling a gap in r²SCAN is usually too narrow, so it needn't be nearer the real one than the gap without."], "structure": {"cell": {"a": 5.75, "c": 22.541}, "sites": [["K", "6c", 0, 0, 0.1927], ["Pb", "3a", 0, 0, 0], ["As", "6c", 0, 0, 0.4217], ["O", "3b", 0, 0, 0.5], ["O", "18f", 0.0301, 0.4048, 0.2596]], "relaxed_in": "r²SCAN", "starting_structure": "a calculated one from the Alexandria database"}, "values": {"electron_mass_mₑ": 0.53, "electron_masses_by_direction_mₑ": {"in the ab plane": 0.58, "along c": 0.45}, "electron_density_of_states_mass_mₑ": 0.52, "effective_density_of_conduction_states_at_300_K_per_cm3": 9.3e+18, "conduction_bottom_at": "zone-boundary point k = (0, 0, 1.5)", "distance_to_the_next_conduction_band_eV": 1.44, "hole_mass_mₑ": 2.1, "hole_masses_by_direction_mₑ": {"in the ab plane": 6.4, "along c": 0.89}, "hole_density_of_states_mass_mₑ": 3.1, "effective_density_of_valence_states_at_300_K_per_cm3": 1.4e+20, "valence_top_at": "zone-boundary point k = (0, 0, 1.5)", "distance_to_the_next_valence_band_eV": 0.75}, "ground_state": {"method": "r²SCAN", "program": "dft", "energy_above_hull_meV_per_atom": 85, "magnetic_order": "none"}, "run_times": {"this_property": ["r²SCAN single point with band energies (12 atoms, 49 k-points, bands at 32 k-points): 17 s on 4 vCPUs (Intel Xeon).", "r²SCAN single point with band energies, 4 runs (12 atoms, 49 k-points): from 11 s to 30 s (both of those: bands at 320 k-points) on 16 vCPUs, summing to 75 s.", "BoltzTraP2, band interpolation and Boltzmann transport (12 atoms, 2 bands, 280 irreducible k-points): 3 s on 4 vCPUs (Intel Xeon).", "Together these used 21 vCPU-minutes."]}}